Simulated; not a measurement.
{"formula": "V3Ir", "space_group": "Pm-3n", "property": "an error bar on a formation energy", "method": {"name": "BEEF-vdW's ensemble, starting from the crystal as relaxed in r²SCAN", "program": "VASP 6.6.1", "settings": {"compare": "elements"}, "run_in": "BEEF-vdW", "as_run": ["Energies in BEEF-vdW, by VASP. Each spread is one standard deviation over its ensemble of functionals, with the structures and densities held.", "The crystal was relaxed again in BEEF-vdW, without spin, as its ground state had no moments, and its volume grew by 2.0%."], "by_quantity": ["formation energy: BEEF-vdW, with its ensemble's spread"], "in_general": "The crystal, its elements and competing phases are relaxed in BEEF-vdW, a trained functional with an ensemble of variants (Wellendorff et al., 2012). Of our 124 nonmagnetic compounds, 65% had a measured enthalpy within one spread. BEEF-vdW's formation enthalpies were 0.18 eV per atom too shallow for insulators, 0.12 for carbides, nitrides and borides, and about right for intermetallics. The spread misses errors that all variants share, as in NiO. VASP gives the energies, their parts, forces and stresses, and ASE makes the ensemble's members from the parts. Our own scripts step the structures to their minima, take differences between phases, and work out the members' spread and shares."}, "notes": ["Energies in BEEF-vdW, by VASP. Each spread is one standard deviation over its ensemble of functionals, with the structures and densities held.", "It wasn't set against any competing phase."], "values": {"formation_energy_in_BEEF-vdW_in_eV_per_atom": -0.475, "spread_of_the_formation_energy_over_BEEF-vdW's_ensemble_in_eV_per_atom": 0.08}, "structure": {"cell": {"a": 4.756}, "sites": [["V", "6c", 0.25, 0, 0.5], ["Ir", "2a", 0, 0, 0]], "relaxed_in": "r²SCAN", "starting_structure": "a measured one from the Crystallography Open Database"}, "notes_on_the_results": {"notes": ["The crystal was relaxed again in BEEF-vdW, without spin, as its ground state had no moments, and its volume grew by 2.0%.", "Formation energy: −0.475 eV per atom, with a spread of 0.080, from bcc V (space group Im-3m) and fcc Ir (space group Fm-3m)."], "on_the_method": {"uncertainty_of_the_calculation": {"formation energy": "0.08 eV per atom"}}}, "run_times": {"this_calculation": ["VASP, BEEF-vdW single point, 2 runs (8 atoms): 21 s (54 k-points, light settings) and 59 s (500 k-points) on 16 vCPUs (AMD EPYC).", "The learned potential PET-OMat, finite-difference Hessian to precondition DFT's relaxation (8 atoms): 13 s on 4 vCPUs (AMD EPYC).", "VASP, BEEF-vdW relaxation (8 atoms, 256 k-points, 2 steps): 1.8 min on 16 vCPUs (AMD EPYC).", "VASP, BEEF-vdW single point with its error ensemble, 3 runs: from 21 s (1 atom, 19×19×19 k-mesh) to 68 s (8 atoms, 500 k-points) on 16 vCPUs (AMD EPYC), summing to 1.9 min.", "Together these used 81 vCPU-minutes."]}}